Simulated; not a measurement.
{"formula": "RbLi2As", "space_group": "Pmmn", "property": "electric field gradients and quadrupole couplings", "method": {"name": "r²SCAN+rVV10", "program": "dft", "known_error": "In our tests on 74 crystals, 83 quadrupole couplings of various elements lay typically 10% from the measured ones, and within 25% four times in five, though small ones can be far off."}, "notes": ["The gradients are for atoms at rest. Vzz is the tensor's principal value of largest size. A coupling is the size of eQVzz/h, for the isotope's tabulated quadrupole moment Q (Stone, IAEA, INDC(NDS)-0833, 2021)."], "caution": "The crystal's structure or ground state is in some doubt; see the notes after the results.", "values": {"sites": {"Rb": {"Vzz_1e21_V_per_m2": -3.41, "asymmetry": 0.41, "isotope": "87Rb", "quadrupole_coupling_size_MHz": 11.0, "highest_NQR_line_MHz": 5.65}, "Li": {"Vzz_1e21_V_per_m2": 0.31, "asymmetry": 0.01, "isotope": "7Li", "quadrupole_coupling_size_MHz": 0.297, "highest_NQR_line_MHz": 0.148}, "As": {"Vzz_1e21_V_per_m2": 6.28, "asymmetry": 0.46, "Vzz_axis": "along c", "isotope": "75As", "quadrupole_coupling_size_MHz": 47.3, "highest_NQR_line_MHz": 24.4}}}, "structure": {"origin_choice": 2, "cell": {"a": 4.452, "b": 6.875, "c": 6.432}, "sites": [["Rb", "2a", 0.25, 0.25, 0.0981], ["Li", "4e", 0.25, 0.0601, 0.5875], ["As", "2b", 0.25, 0.75, 0.3567]], "relaxed_in": "r²SCAN+rVV10", "starting_structure": "a calculated one, made by putting other elements into a structure from the Materials Project or the Crystallography Open Database and relaxing it with the learned potential PET-OMat"}, "ground_state": {"method": "r²SCAN+rVV10", "program": "dft", "energy_above_hull_meV_per_atom": 0, "magnetic_order": "none"}, "notes_on_the_results": {"notes": ["By Löwdin's projections, As's p orbital along the axis of Vzz holds 1.62 electrons, and the two across it 1.65 each on average. These counts move charge from anions to cations, so they compare only between sites with like neighbours, and to about 0.03 electron. In our tests an imbalance of under 0.2 electron followed the gradient poorly.", "The remaining notes are on the crystal's structure and ground state.", "At its size, the gap in r²SCAN+rVV10 is typically 20 to 40% too narrow, by our tests, and can be under half the real one."]}, "run_times": {"this_property": ["r²SCAN+rVV10 single point with electric field gradients (8 atoms, 192 k-points): 14 s on 4 vCPUs (Intel Xeon).", "r²SCAN+rVV10 single point (8 atoms, 192 k-points): 18 s on 4 vCPUs (Intel Xeon).", "Together these used 2.1 vCPU-minutes."]}}